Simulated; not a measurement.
{"formula": "Sr2Ca2SbAsO", "space_group": "I4mm", "property": "electronic permittivity and Born charges", "method": {"name": "HSE06 perturbation theory, with the ions held, on the structure from r²SCAN+rVV10", "program": "dft", "known_error": "In our tests of HSE06 on 19 crystals without moments, the electronic permittivity was typically 2% from the measured one, and at worst 35% too low."}, "notes": ["The indices and the reflectance, at normal incidence, hold well below the gap and above the vibrations, and the polarisability is by Clausius and Mossotti's relation. A single permittivity is a mean over directions, and the single index and the reflectance follow from the mean electronic permittivity. The principal indices are listed lowest first, and the birefringence is their spread.", "Tensors have x along a and y in the plane of a and b, and a Born tensor is that of the atom at its site's listed position, with a row for each direction of the field. An element's sites are numbered in the structure's order.", "The structure's stability wasn't tested in HSE06.", "The values leave out spin–orbit coupling.", "The remaining notes are on the crystal's structure and ground state.", "The gap in r²SCAN+rVV10 is typically 20 to 30% too narrow, by our tests.", "With spin–orbit coupling a gap in r²SCAN+rVV10 is usually too narrow, so it needn't be nearer the real one than the gap without."], "caution": "Some of these results are doubtful; see the notes after them.", "values": {"electronic_permittivity": 6.89, "refractive_index": 2.62, "principal_refractive_indices": [2.566, 2.654, 2.654], "birefringence": 0.088, "reflectance_below_the_gap": 0.201, "electronic_polarisability_Å3_per_formula_unit": 28.7, "electronic_permittivity_tensor": [[7.04, 0, 0], [0, 7.04, 0], [0, 0, 6.58]], "born_charges_e": [{"site": "Sr1", "mean": 2.37, "tensor": [[2.41, 0, 0], [0, 2.41, 0], [0, 0, 2.29]]}, {"site": "Sr2", "mean": 2.27, "tensor": [[2.39, 0, 0], [0, 2.39, 0], [0, 0, 2.05]]}, {"site": "Ca", "mean": 2.24, "tensor": [[2.62, 0, 0], [0, 1.93, 0], [0, 0, 2.17]]}, {"site": "Sb", "mean": -2.93, "tensor": [[-2.99, 0, 0], [0, -2.99, 0], [0, 0, -2.8]]}, {"site": "As", "mean": -3.11, "tensor": [[-3.09, 0, 0], [0, -3.09, 0], [0, 0, -3.13]]}, {"site": "O", "mean": -3.09, "tensor": [[-3.26, 0, 0], [0, -3.26, 0], [0, 0, -2.74]]}]}, "structure": {"cell": {"a": 4.679, "c": 16.557}, "sites": [["Sr", "2a", 0, 0, 0], ["Sr", "2a", 0, 0, 0.3387], ["Ca", "4b", 0, 0.5, 0.1601], ["Sb", "2a", 0, 0, 0.7981], ["As", "2a", 0, 0, 0.5336], ["O", "2a", 0, 0, 0.1564]], "relaxed_in": "r²SCAN+rVV10", "starting_structure": "a calculated one from the Open Quantum Materials Database"}, "ground_state": {"method": "r²SCAN+rVV10", "program": "dft", "energy_above_hull_meV_per_atom": 8, "magnetic_order": "none"}, "notes_on_the_results": {"notes": ["Where the gap without exact exchange is narrow or closed, as it is here, HSE06's electronic permittivity can be far off."]}, "run_times": {"this_property": ["HSE06 single point (7 atoms, 75 k-points): 15 s on 16 vCPUs (AMD EPYC).", "HSE06 DFPT permittivity and Born charges with their ground state (7 atoms, 75 k-points, 144-point k-mesh for the field's response in a reduced basis, 3,168-point k-mesh for the sum of the electric susceptibility, 3×3×3 k-mesh for the exact exchange in that response): 22 min on 32 vCPUs (Intel Xeon).", "Together these used 12 vCPU-hours."]}}